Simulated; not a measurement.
{"formula": "CsCeMnO3", "space_group": "Cmcm", "property": "effective masses", "method": {"name": "r²SCAN+U without spin–orbit coupling or phonons, as the bare bands' conductivity masses, averaged over each edge's carriers at 300 K", "program": "The DFT code and BoltzTraP2 26.3.1"}, "notes": ["A carrier's mass is the harmonic mean over directions.", "The distance to the next band is the least at one k-point, among the states within 0.1 eV of the edge.", "The masses are averaged over magnetic domains.", "The moments are held in their order, which a real crystal may have lost at 300 K. Another order, even of nearly the same energy, can halve or double a heavy mass.", "Values are capped at 50 mₑ. A heavier mass is only rough, and the interpolation's noise can make it far too light.", "These masses can depend strongly on the U, and with the same U two codes differed by a quarter in one of our tests. Real carriers in such a crystal may hop as small polarons, which are left out.", "The remaining notes are on the crystal's structure and ground state.", "In our tests on oxides, the gap in r²SCAN with a U missed measured ones by 0.5 eV on average, and was about as often too wide as too narrow.", "r²SCAN+U can choose the wrong magnetic order, or give one to a crystal that really has none."], "caution": "Some of these results are doubtful; see the notes after them.", "values": {"electron_mass_mₑ": 0.44, "electron_masses_by_direction_mₑ": {"along b": 0.43, "along c": 0.44, "along a": 0.47}, "electron_density_of_states_mass_mₑ": 0.44, "effective_density_of_conduction_states_at_300_K_per_cm3": 7.2e+18, "distance_to_the_next_conduction_band_of_its_spin_eV": 0.32, "hole_mass_mₑ": "over 50", "hole_masses_by_direction_mₑ": {"along c": "over 50", "along b": "over 50", "along a": "over 50"}, "hole_density_of_states_mass_mₑ": 31, "effective_density_of_valence_states_at_300_K_per_cm3": 4.3e+21, "distance_to_the_next_valence_band_of_its_spin_eV": 0.0}, "structure": {"cell": {"a": 3.739, "b": 13.308, "c": 9.816}, "sites": [["Cs", "4c", 0, 0.2718, 0.25], ["Ce", "4a", 0, 0, 0], ["Mn", "4c", 0, 0.5462, 0.25], ["O", "4c", 0, 0.969, 0.25], ["O", "8f", 0, 0.397, 0.5637]], "relaxed_in": "r²SCAN+U (U = 1 eV on Ce and 1.7 eV on Mn)", "starting_structure": "a calculated one from the Open Quantum Materials Database"}, "ground_state": {"method": "r²SCAN+U", "program": "dft", "energy_above_hull_meV_per_atom": 66, "magnetic_order": "antiferromagnetic"}, "notes_on_the_results": {"notes": ["Holes: 120 mₑ along c, 200 along b and 1300 along a, with a harmonic mean of 210. Their density-of-states mass, with all bands and valleys, is 31.1 mₑ. At the edge's own wavevector, the next band of its spin lies 0.02 eV lower. Among the states within 0.1 eV of the edge, that vertical distance falls to zero.", "The gap of these bands, 1.07 eV, is well under HSE06's, 2.42, but HSE06 can overstate the gaps of such compounds, so either may be the nearer.", "The conduction band may be cerium's 4f, which r²SCAN misplaces.", "The magnetic cell is twice as large as the crystal's primitive cell. That folds the bands, so the next band can be the same one, brought from another wavevector."], "on_the_method": {"known_error": "We have no test on magnets or on bands as narrow as its holes', whose masses depend strongly on the functional and the U, and whose real carriers often hop as small polarons."}}, "run_times": {"this_property": ["r²SCAN+U single point with band energies, 5 runs (24 atoms, 96 k-points, spin-polarised): from 2.0 min (bands at 42 k-points) to 5.9 min (bands at 320 k-points) on 16 vCPUs (Intel Xeon), summing to 18 min.", "BoltzTraP2, band interpolation and Boltzmann transport (24 atoms, 8 bands, 216 irreducible k-points): 4 s on 4 vCPUs (Intel Xeon).", "Together these used 4.9 vCPU-hours."]}}